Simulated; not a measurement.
{"formula": "C4H8K2N4NiO10", "space_group": "P2_1/c", "property": "relaxed structure and formation energy", "method": {"name": "r²SCAN+U+rVV10 (U = 2.4 eV on Ni)", "program": "dft", "known_error": "On molecular and organic crystals with hydrogen in our tests, none with a Hubbard U, it put 14 formation energies 0.1 eV per atom below their measured enthalpies, and made volumes 5% too small, on average. Its competing phases and elements may have used any of our builds. Put on one zero, their energies agreed within 0.13 meV per atom in nine of ten, but about one magnetic run in fifty ended in another state."}, "notes": ["The hull is built from a list of measured and predicted phases of these elements, in the same method. Most of those were relaxed by a learned potential and then loosely by DFT, which in a few left the potential's cell as it was.", "The energies of the metals with a U, and of O₂, F₂ and Cl₂, each have a shift that is fitted to measured formation enthalpies.", "The formation energy leaves out zero-point energy, which matters with so much hydrogen.", "An organic compound can lie far above the hull and still keep, since its bonds change only over high barriers.", "The groups are judged by their atoms' distances, and leave out bonds to metals.", "A label such as C1 counts that element's sites, in the structure's order.", "Our list of phases has no other structure of this formula, so none was compared.", "In a compound of low-spin Fe, Co or Ni without moments, the gap in r²SCAN+U+rVV10 can be too wide as well as too narrow."], "values": {"formation_energy_eV_per_atom": -0.828, "energy_above_hull_meV_per_atom": 329, "band_gap_eV": 2.61, "gap_is_direct": false, "least_direct_gap_eV": 2.64, "density_g_per_cm3": 2.42, "volume_Å3_per_atom": 9.69, "magnetic_order": "none", "covalent_groups_of_non_metals_per_formula_unit": {"C2H2N2O4": 2, "H2O": 2}, "dimensions_of_bonding": 3, "is_polar": false, "nearest_neighbours_Å": {"O–H": 0.98, "C–O": 1.25, "C–N": 1.31, "Ni–N": 1.87, "K–O": 2.65}, "neighbours": {"K": "8 O at 2.65 to 3.18 Å [1 more O at 3.68 Å]", "Ni": "4 N (2 at 1.87 and 2 at 1.88 Å) [NiN₄ square, angles 82 to 98°]", "C1 and C2": "1 O at 1.25 to 1.26 Å, 1 N at 1.31 to 1.32 Å (O–C–N 128 to 129°) and 1 C at 1.52 Å", "O1": "1 H at 1.02 Å, 1 N at 1.41 Å and 1 K at 2.97 Å", "O2": "1 H at 1.00 Å and 1 N at 1.40 Å", "O3": "1 C at 1.25 Å and 3 K (1 at 2.65, 1 at 2.73 and 1 at 2.74 Å)", "O4": "1 C at 1.26 Å and 2 K at 2.77 and 2.79 Å", "O5": "2 H at 0.98 and 1.00 Å (103° apart) and 2 K at 2.75 and 3.18 Å (K–O–K 75°)", "N1 and N2": "1 C at 1.31 to 1.32 Å, 1 O at 1.40 to 1.41 Å (C–N–O 115 to 116°) and 1 Ni at 1.87 to 1.88 Å", "H1, H2 and H4": "1 O at 1.00 to 1.02 Å, facing 1 O at 1.59 to 1.64 Å (O–H···O 166 to 171°)", "H3": "1 O at 0.98 Å, facing 1 O at 1.86 Å (O–H···O 167°)"}, "shortest_distances_of_other_pairs_Å": {"K–C": 3.2, "K–K": 3.63, "Ni–Ni": 3.63}, "lowest_mixture_of_other_formulas": [{"formula": "NH4CH2O2N", "space_group": "Ibam", "share_of_atoms": 0.421, "formation_energy_eV_per_atom": -0.74, "structure_is_from": "the Materials Project"}, {"formula": "KHCO3", "space_group": "P-1", "share_of_atoms": 0.245, "formation_energy_eV_per_atom": -1.69, "structure_is_from": "the Materials Project"}, {"formula": "NiCO3", "space_group": "R-3c", "share_of_atoms": 0.172, "formation_energy_eV_per_atom": -1.495, "structure_is_from": "the Materials Project"}, {"formula": "K2C3O3N3H", "space_group": "Cmcm", "share_of_atoms": 0.061, "formation_energy_eV_per_atom": -1.076}, {"formula": "K2CO3", "space_group": "P2_1/c", "share_of_atoms": 0.054, "formation_energy_eV_per_atom": -1.982, "structure_is_from": "the Materials Project"}, {"formula": "N2", "share_of_atoms": 0.046}], "energy_above_that_mixture_meV_per_atom": 329}, "structure": {"cell": {"a": 3.627, "b": 19.654, "c": 8.156, "beta": 104.91}, "sites": [["K", "4e", 0.0838, 0.2329, 0.6439], ["Ni", "2a", 0, 0, 0], ["C", "4e", 0.2347, 0.6325, 0.5653], ["C", "4e", 0.2724, 0.617, 0.3881], ["O", "4e", 0.0497, 0.5871, 0.7935], ["O", "4e", 0.1613, 0.5375, 0.1767], ["O", "4e", 0.3007, 0.6908, 0.6279], ["O", "4e", 0.3897, 0.6619, 0.3031], ["O", "4e", 0.3889, 0.1361, 0.4734], ["N", "4e", 0.1219, 0.578, 0.6334], ["N", "4e", 0.1574, 0.5549, 0.3426], ["H", "4e", 0.0789, 0.0111, 0.6699], ["H", "4e", 0.2937, 0.6029, 0.8769], ["H", "4e", 0.1978, 0.1002, 0.4384], ["H", "4e", 0.49, 0.142, 0.3712]], "relaxed_in": "r²SCAN+U+rVV10 (U = 2.4 eV on Ni)", "before_relaxation": {"source": "a measured one from the Crystallography Open Database", "space_group": "P2_1/c", "cell": {"a": 3.729, "b": 19.753, "c": 8.281, "beta": 104.23}, "sites": [["K", "4e", 0.1154, 0.2338, 0.6528], ["Ni", "2a", 0, 0, 0], ["C", "4e", 0.22, 0.6325, 0.5642], ["C", "4e", 0.2579, 0.617, 0.3888], ["O", "4e", 0.0467, 0.5873, 0.7897], ["O", "4e", 0.1573, 0.5391, 0.1799], ["O", "4e", 0.2758, 0.6902, 0.6242], ["O", "4e", 0.3674, 0.6621, 0.3046], ["O", "4e", 0.395, 0.1381, 0.4715], ["N", "4e", 0.115, 0.5778, 0.6298], ["N", "4e", 0.1513, 0.5555, 0.3457], ["H", "4e", 0.075, 0.005, 0.67], ["H", "4e", 0.244, 0.602, 0.86], ["H", "4e", 0.261, 0.113, 0.445], ["H", "4e", 0.492, 0.145, 0.387]]}}, "measured": ["Measured at 300 K: a = 3.729 Å, b = 19.753 Å, c = 8.281 Å and β = 104.23° (J. Chem. Soc., Dalton Trans., 2000; COD 7010057). The relaxed volume is 5.0% smaller. In the measured cell, the relaxed fractional coordinates put every atom but H within 0.13 Å of its measured place, and every H within 0.35 Å. A measured place of H is often rough, above all where it was found with X-rays, which hardly see H and put it too near the atom that it is bonded to."], "notes_on_the_results": {"notes": ["DFT reaches this structure both by itself and after a learned potential has taken the relaxation's first steps. No distortion of lower symmetry was looked for, except any that an order of spins or orbitals brings, so the crystal may be unstable against one.", "The formation energy is relative to bcc K, Ni's fitted energy, graphite, O₂'s fitted energy, N₂ molecules and H₂ molecules.", "No lower state came from starting with parallel spins.", "Occupations of the d shells' natural orbitals, out of 1 for each spin, with U = 2.4 eV on Ni: Ni, 0.99, 0.98, 0.97, 0.95, 0.40 in both spins.", "A run that starts from free atoms' orbitals, with high parallel spins, ends instead in another insulating state with moments of 1.5 μB. That lies 27 meV per atom above the lowest state that a search of the orbitals finds, with both on a starting guess that a learned potential had relaxed and DFT hadn't.", "The band gap is indirect, from the zone-boundary point k = (0.5, 0, 0) to a point near k = (0.2, 0, −0.55). The least direct gap lies at the zone-boundary point k = (0.5, 0, 0). Here k is in the reciprocal axes of the conventional cell."]}, "run_times": {"relaxation_and_ground_state": ["The learned potential PET-OMat, first guess at the structure, which DFT may not use (58 atoms): 26 s on 4 vCPUs (AMD EPYC).", "r²SCAN+U+rVV10 single point, 11 runs (58 atoms): from 24 s to 57 s (both of those: 18 k-points, spin-polarised) on 16 vCPUs (AMD EPYC), summing to 6.7 min.", "r²SCAN+U+rVV10 search for the lowest filling of the orbitals, 2 runs (58 atoms, 8 k-points, spin-polarised, light settings): 2.8 to 3.1 min each on 16 vCPUs (AMD EPYC).", "r²SCAN+U+rVV10 relaxation, 3 runs (58 atoms): from 13 s (24 k-points, 2 steps) to 37 s (18 k-points, 11 steps) on 16 vCPUs (AMD EPYC), summing to 82 s.", "r²SCAN+U+rVV10 single point with band energies, 3 runs (58 atoms, 88 k-points): from 28 s (bands at 20 k-points) to 29 s (bands at 26 k-points) on 16 vCPUs (AMD EPYC), summing to 86 s.", "Together these used 4.1 vCPU-hours."]}}